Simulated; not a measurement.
{"formula": "Sr5Si3", "space_group": "I4/mcm", "property": "core-level binding energy in X-ray photoemission", "of": {"line": "Sr 3d5/2"}, "method": {"name": "HSE06 without the valence electrons' spin–orbit coupling, with a core electron lifted to the Fermi level on one atom in a supercell of 64 atoms, and the valence electrons relaxed (ΔSCF)", "program": "dft", "known_error": "In our tests without moments, this calculation in HSE06 put 15 measured lines of elements past Ti too low by 0.4 to 2.8 eV, so only differences between one element's crystals should be set against measurements."}, "notes": ["The sites of Sr are numbered as the structure lists them, and a value without a site is the mean over its atoms.", "The energies are the calculation's own, with no measured line to set their scale. In the supercell, the DFT code's search for a lower state of the electrons was off. Satellites, vibrations and surfaces are left out."], "values": {"binding_energy_from_the_fermi_level_eV": 132.12, "binding_energy_from_the_fermi_level_by_site_eV": {"Sr1": 132.07, "Sr2": 132.13}, "counted_from": "the Fermi level"}, "structure": {"cell": {"a": 8.096, "c": 15.789}, "sites": [["Sr", "4c", 0, 0, 0], ["Sr", "16l", 0.181, 0.681, 0.1398], ["Si", "4a", 0, 0, 0.25], ["Si", "8h", 0.3926, 0.8926, 0]], "relaxed_in": "r²SCAN", "starting_structure": "a measured one from the Crystallography Open Database"}, "ground_state": {"method": "r²SCAN", "program": "dft", "energy_above_hull_meV_per_atom": 2, "magnetic_order": "none"}, "notes_on_the_results": {"notes": ["The same calculation in plain r²SCAN gives a mean of 133.57 eV. Part of that difference is the core's own, and alike in all of the element's crystals."]}, "run_times": {"this_property": ["HSE06 single point (16 atoms, 72 k-points): 51 s on 16 vCPUs (AMD EPYC).", "HSE06 ΔSCF core-level binding energy from a ground state and a spin-polarised core-hole run, 2 runs (64 atoms, 18 k-points): 94 min to 1.8 h each on 32 vCPUs.", "r²SCAN single point (16 atoms, 72 k-points): 15 s on 4 vCPUs (AMD EPYC).", "r²SCAN ΔSCF core-level binding energy from a ground state and a spin-polarised core-hole run, 2 runs (64 atoms, 18 k-points): 2.9 to 23 min each on 16 vCPUs (AMD EPYC).", "Together these used 113 vCPU-hours."]}}